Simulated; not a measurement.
{"formula": "Ta6Fe5Ni", "space_group": "Immm", "property": "relaxed structure and formation energy", "method": {"name": "r²SCAN", "program": "our DFT code", "known_error": "On magnetic metals in our tests, it missed measured formation enthalpies by 0.08 eV per atom and volumes by 2% on average. Its competing phases and elements may have used any of our builds. Put on one zero, their energies agreed within 0.13 meV per atom in nine of ten, but about one magnetic run in fifty ended in another state."}, "notes": ["A learned potential took the relaxation's first steps, and DFT finished it. No distortion of lower symmetry was looked for, except any that an order of spins or orbitals brings, so the crystal may be unstable against one.", "The values with spin–orbit coupling rest on a further run, with no atom moved and the spins started along c. All the others leave it out. In our tests on six compounds, our DFT code and VASP differed by 0.01 eV per atom on average in the coupling's effect on the formation energy.", "The hull is built from a list of measured and predicted phases of these elements, in the same method. Most of those were relaxed by a learned potential and then loosely by DFT, which in a few left the potential's cell as it was.", "In our tests the cohesive energies of 22 transition metals missed by 0.4 eV per atom on average, and a compound carries its elements' errors in proportion.", "The states at the Fermi level are averaged over about 0.1 eV.", "A label such as Ta1 counts that element's sites, in the structure's order.", "The formation energy is relative to bcc Ta, ferromagnetic bcc Fe and ferromagnetic fcc Ni.", "Our list of phases has no other structure of this formula, so none was compared.", "r²SCAN puts the magnetic metals Cr, Fe and Co too low in energy beside many of their compounds, so one that has been made can seem unstable, most of all where that element is among its competing phases. In our tests, the formation energies of CoSb, Co₂P, Zr₂Co, HfCo₂, FeGe, FeSi and Cr₃Si lay about 0.1 to 0.2 eV per atom above measured ones, but those of Pt's alloys with Cr or Fe (CrPt₃, FePt, FePt₃ and Fe₃Pt) lay about as far below.", "r²SCAN can give a metal moments that are too large, or that the real one lacks, and can choose the wrong order."], "structure": {"cell": {"a": 4.335, "b": 6.128, "c": 13.001}, "sites": [["Ta", "4g", 0, 0.2479, 0], ["Ta", "8l", 0, 0.2506, 0.3325], ["Fe", "2b", 0, 0.5, 0.5], ["Fe", "4i", 0, 0, 0.1663], ["Fe", "4j", 0.5, 0, 0.3358], ["Ni", "2c", 0.5, 0.5, 0]], "relaxed_in": "r²SCAN", "before_relaxation": {"source": "a calculated one from the Alexandria database", "space_group": "Immm", "cell": {"a": 4.33, "b": 6.16, "c": 13.011}, "sites": [["Ta", "4g", 0, 0.2478, 0], ["Ta", "8l", 0, 0.2506, 0.3326], ["Fe", "2b", 0, 0.5, 0.5], ["Fe", "4i", 0, 0, 0.1668], ["Fe", "4j", 0.5, 0, 0.3352], ["Ni", "2c", 0.5, 0.5, 0]]}}, "values": {"formation_energy_eV_per_atom": -0.047, "energy_above_hull_meV_per_atom": 86, "cohesive_energy_eV_per_atom": 6.36, "band_gap_eV": 0.0, "states_at_fermi_level_per_eV_per_atom": 0.64, "unenhanced_sommerfeld_coefficient_mJ_per_K2_per_mol_of_atoms": 1.51, "density_g_per_cm3": 13.69, "volume_Å3_per_atom": 14.39, "magnetic_order": "ferrimagnetic", "kind_of_order_is_decided_in_this_method": true, "net_moment_μB_per_formula_unit": 4.54, "formation_energy_with_spin_orbit_eV_per_atom": -0.059, "band_gap_with_spin_orbit_eV": 0.0, "states_at_fermi_level_with_spin_orbit_per_eV_per_atom": 0.66, "dimensions_of_bonding": 3, "is_polar": false, "nearest_neighbours_Å": {"Ta–Fe": 2.63, "Ta–Ni": 2.66}, "neighbours": {"Ta1": "6 Fe (2 at 2.63, 2 at 2.64 and 2 at 2.65 Å), 2 Ni at 2.66 Å and 6 Ta (1 at 3.04, 4 at 3.07 and 1 at 3.09 Å)", "Ta2": "7 Fe (3 at 2.65, 3 at 2.66 and 1 at 2.67 Å), 1 Ni at 2.66 Å and 6 Ta (2 at 3.05, 1 at 3.06 and 3 at 3.07 Å)", "Fe1": "8 Ta (4 at 2.65 and 4 at 2.66 Å), 4 Fe at 3.06 Å and 2 Ni at 3.06 Å", "Fe2": "8 Ta (2 at 2.64 and 6 at 2.65 Å) and 6 Fe (4 at 3.06 and 2 at 3.09 Å)", "Fe3": "8 Ta (2 at 2.63, 4 at 2.66 and 2 at 2.67 Å), 2 Ni at 3.04 Å and 4 Fe (2 at 3.06 and 2 at 3.09 Å)", "Ni": "8 Ta at 2.66 Å and 6 Fe (4 at 3.04 and 2 at 3.06 Å)"}, "lowest_mixture_of_other_formulas": [{"formula": "Ta6Fe7", "space_group": "R-3m", "share_of_atoms": 0.65, "formation_energy_eV_per_atom": -0.094, "structure_is_from": "the Materials Project"}, {"formula": "Ta2Ni", "space_group": "I4/mcm", "share_of_atoms": 0.25, "formation_energy_eV_per_atom": -0.253, "structure_is_from": "the Materials Project"}, {"formula": "TaFe2", "space_group": "P6_3/mmc", "share_of_atoms": 0.1, "formation_energy_eV_per_atom": -0.083, "structure_is_from": "the Materials Project"}], "energy_above_that_mixture_meV_per_atom": 86}, "run_times": {"relaxation_and_ground_state": ["The learned potential PET-OMat, first guess at the structure, which DFT may not use (12 atoms): 8 s on 4 vCPUs (AMD EPYC).", "Our DFT code, r²SCAN single point (12 atoms, 48 k-points, spin-polarised): 3.2 min on 4 vCPUs (Intel Xeon).", "Our DFT code, r²SCAN single point, 2 runs (12 atoms, spin-polarised, light settings): 79 s (192 k-points) and 1.8 min (160 k-points) on 16 vCPUs.", "Our DFT code, r²SCAN relaxation, 6 runs (spin-polarised): from 20 s (12 atoms, 576 k-points, 4 steps) to 2.8 min (48 atoms, 81 k-points, 6 steps) on 16 vCPUs, summing to 7.4 min.", "Our DFT code, r²SCAN single point, 12 runs (12 atoms, light settings): from 20 s to 95 s (both of those: 192 k-points, spin-polarised) on 4 vCPUs (Intel Xeon), summing to 9.6 min.", "Our DFT code, r²SCAN single point, 22 runs (spin-polarised): from 7 s (12 atoms, 256 k-points, light settings) to 2.9 min (48 atoms, 144 k-points) on 16 vCPUs, summing to 15 min.", "Our DFT code, r²SCAN single point, with its SCF unconverged, 2 runs (12 atoms, spin-polarised, light settings): 4.8 min (160 k-points) and 5.1 min (192 k-points) on 4 vCPUs (Intel Xeon).", "Our DFT code, r²SCAN single point with band energies (12 atoms, 576 k-points, bands at 220 k-points, spin-polarised): 21 s on 16 vCPUs (AMD EPYC).", "Our DFT code, r²SCAN single point with density of states (12 atoms, 135 k-points, 1,080-point k-mesh for the density of states, spin-polarised): 18 s on 16 vCPUs (Intel Xeon).", "Our DFT code, r²SCAN+SOC single point with density of states (12 atoms, 135 k-points, 1,080-point k-mesh for the density of states): 2.4 min on 16 vCPUs (Intel Xeon).", "Together these used 9.2 vCPU-hours."]}}